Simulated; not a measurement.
{"formula": "VSbO5", "space_group": "C2/c", "property": "surface energy and band edges", "of": {"face": "(1 0 0)", "termination": "O, with O at 0.81 Å and VSbO at 1.31 Å beneath it as cut"}, "method": {"name": "r²SCAN on a slab, with HSE06 for the band edges that are marked so", "program": "dft", "known_error": "In our tests on ten faces, ionisation energies were on average 0.4 eV off in HSE06 and 0.8 in r²SCAN, and up to 1.1 and 1.7 too low (MgO), and seven faces' affinities 0.3 and 0.4 eV off on average, and up to 0.9 and 1.2; the surface energy is untested."}, "notes": ["The band edges are the crystal's own, and leave out the face's states in the gap.", "The cut breaks 6.4 Sb–O (1.99 Å) bonds per nm², for the two new faces together.", "The slab is bare and stoichiometric. A learned potential (PET-OMat) chose its cut and starting positions, from which r²SCAN relaxed it, with its middle held. A reconstruction may have been missed.", "The values leave out spin–orbit coupling.", "The remaining notes are on the crystal's structure and ground state.", "In our tests on thirteen oxides of pentavalent V, the gap in r²SCAN was from 13% narrower than the measured one to 30% wider, and more often wider."], "values": {"surface_energy_J_per_m2": 0.76, "ionisation_energy_eV": 8.66, "electron_affinity_eV": 6.3, "ionisation_energy_hse06_eV": 9.51, "electron_affinity_hse06_eV": 6.02, "gap_at_face_eV": 2.22, "filled_surface_states_above_valence_top_eV": 0.14, "tensile_surface_stress_averaged_over_directions_N_per_m": 0.5, "outer_atoms_move_out_from_slab_middle_A": {"O": -0.09}}, "structure": {"cell": {"a": 7.085, "b": 8.637, "c": 7.204, "beta": 113.9}, "sites": [["V", "4e", 0, 0.3366, 0.25], ["Sb", "4a", 0, 0, 0], ["O", "4e", 0, 0.9219, 0.25], ["O", "8f", 0.0769, 0.2147, 0.1091], ["O", "8f", 0.202, 0.4481, 0.406]], "relaxed_in": "r²SCAN", "starting_structure": "a calculated one, made by putting other elements into a structure from the Materials Project or the Crystallography Open Database and relaxing it with the learned potential PET-OMat", "slab": {"atoms": 84, "thickness_A": 19.4, "surface_cell": {"a": 7.2, "b": 8.64, "gamma": 90.0}}}, "ground_state": {"method": "r²SCAN", "program": "dft", "energy_above_hull_meV_per_atom": 0, "magnetic_order": "none"}, "run_times": {"this_property": ["The learned potential PET-OMat, first guess at the structure, which DFT may not use (14 atoms): 11 s on 4 vCPUs (AMD EPYC).", "The learned potential PET-OMat, screening and relaxations of candidate slabs, 3 runs (at most 128 atoms): from 2.0 min (1 face) to 20 min (13 faces) on 16 vCPUs (AMD EPYC), summing to 26 min.", "r²SCAN relaxation in a fixed cell, 6 runs (cell with vacuum): from 28 s (42 atoms, 9 k-points, 9 steps) to 3.0 min (84 atoms, 6 k-points, 21 steps) on 16 vCPUs, summing to 7.2 min.", "r²SCAN single point, 14 runs: from 6 s (28 atoms, 30 k-points) to 9.8 min (140 atoms, 35 k-points, cell with vacuum) on 16 vCPUs (AMD EPYC), summing to 20 min.", "r²SCAN single point, 5 runs: from 9 s (14 atoms, 60 k-points) to 29 s (56 atoms, 4 k-points, cell with vacuum) on 4 vCPUs (AMD EPYC), summing to 84 s.", "r²SCAN single point with band energies, 3 runs (cell with vacuum): from 35 s (42 atoms, 12 k-points, bands at 29 k-points) to 2.3 min (140 atoms, 6 k-points, bands at 17 k-points) on 16 vCPUs, summing to 3.8 min.", "r²SCAN single point with band energies, 2 runs (14 atoms, bands at 1 k-point): 7 s (45 k-points) and 8 s (48 k-points) on 4 vCPUs (AMD EPYC).", "HSE06 single point with band energies (14 atoms, 48 k-points, bands at 1 k-point): 16 s on 16 vCPUs (AMD EPYC).", "HSE06 single point, 3 runs (cell with vacuum): from 33 s (28 atoms, 6 k-points) to 2.6 min (84 atoms, 4 k-points) on 16 vCPUs (AMD EPYC), summing to 4.4 min.", "Together these used 17 vCPU-hours.", "These runs were for 5 cuts of its faces together."]}}